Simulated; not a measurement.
{"formula": "Ti2CrIr2PdAl2", "space_group": "P-4m2", "property": "orbital make-up of the electronic states", "method": {"name": "r²SCAN, with Löwdin's projections of the states", "program": "our DFT code", "known_error": "In our tests on 61 crystals, our DFT code and VASP agreed within 0.05 eV on a centre and 1 point on a share nine times in ten, but another choice of orbitals often changes a share by 10 to 60% of itself, and typically moves a centre by 0.1 eV, or by 0.3 for an early metal's d and 0.7 for a metal's p."}, "notes": ["Our DFT code projects the states on free atoms' orbitals, made orthogonal by Löwdin's method, and our own script averages over energy, so counts and shares are approximate.", "A shell's centre is the mean energy of the middle 80% of its filled states, over all its element's atoms, and its marks are the means around their 10% and 90% points. Its count includes its share of the bonds, so a formally empty shell has one too.", "Energies are from the Fermi level, and states are counted down to −12 eV, or −17 for Ti 3d, Cr 3d and Al 3p. A shell may have gaps between its marks, so its centre is a mean and needn't be a level. Weight in a distant band can pull a mark far out, and the centre too.", "Densities of states are of both spins, and are converged to about 5%, except beside narrow peaks and in dips. Those at the Fermi level are averaged over about 0.1 eV, so beside a steep edge they take in its tail.", "The rest of the states lies in shells that aren't named, such as most elements' outer s, or in no orbital, as between the atoms. Most metals' empty p shells aren't projected on, so their neighbours' counts and shares take in part of that weight.", "These states are calculated without spin–orbit coupling, which would split Ir 5d.", "The remaining notes are on the crystal's structure and ground state.", "r²SCAN puts the magnetic metals Cr, Fe and Co too low in energy beside many of their compounds, so one that has been made can seem unstable, most of all where that element is among its competing phases.", "r²SCAN can give a metal moments that are too large, or that the real one lacks, and can choose the wrong order."], "values": {"filled_shells": {"Ti 3d": {"electrons_per_atom": 2.8, "centre_eV": -2.73, "lower_mark_eV": -5.6, "upper_mark_eV": -0.5}, "Cr 3d": {"electrons_per_atom": 5.2, "centre_eV": -2.06, "lower_mark_eV": -4.5, "upper_mark_eV": -0.6}, "Ir 5d": {"electrons_per_atom": 8.0, "centre_eV": -3.68, "lower_mark_eV": -5.4, "upper_mark_eV": -2.0}, "Pd 4d": {"electrons_per_atom": 9.3, "centre_eV": -4.14, "lower_mark_eV": -5.8, "upper_mark_eV": -2.1}, "Al 3p": {"electrons_per_atom": 2.4, "centre_eV": -3.98, "lower_mark_eV": -6.6, "upper_mark_eV": -1.2}}, "states_at_the_fermi_level_per_eV_per_atom": 0.44, "mean_states_per_eV_per_atom_in_ranges_from_the_fermi_level": {"−1.5 to 0 eV": 0.48, "−0.3 to 0 eV": 0.4, "0 to 0.3 eV": 0.41, "0 to 1.5 eV": 0.72}, "shares_at_the_fermi_level_percent": {"Cr 3d": 29, "Ti 3d": 27, "Ir 5d": 17, "Pd 4d": 9, "Al 3p": 8, "the rest": 10}, "states_at_the_fermi_level_per_eV_per_atom_of_its_element": {"Ti 3d": 0.48, "Cr 3d": 1.04, "Ir 5d": 0.3, "Pd 4d": 0.31, "Al 3p": 0.14}}, "structure": {"cell": {"a": 4.302, "c": 6.131}, "sites": [["Ti", "2g", 0, 0.5, 0.2419], ["Cr", "1a", 0, 0, 0], ["Ir", "1b", 0.5, 0.5, 0], ["Ir", "1d", 0, 0, 0.5], ["Pd", "1c", 0.5, 0.5, 0.5], ["Al", "2g", 0, 0.5, 0.7496]], "relaxed_in": "r²SCAN", "starting_structure": "a calculated one from the Open Quantum Materials Database"}, "ground_state": {"method": "r²SCAN", "program": "our DFT code", "energy_above_hull_meV_per_atom": 8, "magnetic_order": "ferromagnetic"}, "notes_on_the_results": {"notes": ["Within 1.5 eV of the Fermi level the density of states, per eV and atom and averaged over about 0.1 eV, is highest (1.14) at the upper end of that range. Within 1.5 eV of the Fermi level it is lowest (0.15) at −0.90 eV."]}, "run_times": {"this_property": ["Our DFT code, r²SCAN single point with density of states (8 atoms, 384 k-points, 2,475-point k-mesh for the density of states, spin-polarised): 54 s on 16 vCPUs (AMD EPYC)."]}}